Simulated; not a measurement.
{"formula": "FeCo2", "space_group": "I4/mmm", "property": "orbital make-up of the electronic states", "method": {"name": "r²SCAN, with Löwdin's projections of the states", "program": "our DFT code", "known_error": "In our tests on 61 crystals, our DFT code and VASP agreed within 0.05 eV on a centre and 1 point on a share nine times in ten, but another choice of orbitals often changes a share by 10 to 60% of itself, and typically moves a centre by 0.1 eV, or by 0.3 for an early metal's d and 0.7 for a metal's p."}, "notes": ["Our DFT code projects the states on free atoms' orbitals, made orthogonal by Löwdin's method, and our own script averages over energy, so counts and shares are approximate.", "A shell's centre is the mean energy of the middle 80% of its filled states, over all its element's atoms, and its marks are the means around their 10% and 90% points. Its count includes its share of the bonds, so a formally empty shell has one too.", "Energies are from the Fermi level, and states are counted down to −12 eV. A shell may have gaps between its marks, so its centre is a mean and needn't be a level. Weight in a distant band can pull a mark far out, and the centre too.", "Densities of states are of both spins, and are converged to about 5%, except beside narrow peaks and in dips. Those at the Fermi level are averaged over about 0.1 eV, so beside a steep edge they take in its tail.", "The rest of the states lies in shells that aren't named, such as most elements' outer s, or in no orbital, as between the atoms. Most metals' empty p shells aren't projected on, so their neighbours' counts and shares take in part of that weight.", "The remaining notes are on the crystal's structure and ground state.", "r²SCAN puts the magnetic metals Cr, Fe and Co too low in energy beside many of their compounds, so one that has been made can seem unstable, most of all where that element is among its competing phases.", "r²SCAN can give a metal moments that are too large, or that the real one lacks, and can choose the wrong order."], "structure": {"cell": {"a": 2.82, "c": 8.486}, "sites": [["Fe", "2a", 0, 0, 0], ["Co", "4e", 0, 0, 0.3341]], "relaxed_in": "r²SCAN", "starting_structure": "a calculated one from the Alexandria database"}, "values": {"filled_shells": {"Fe 3d": {"electrons_per_atom": 6.7, "centre_eV": -3.28, "lower_mark_eV": -5.3, "upper_mark_eV": -1.5}, "Co 3d": {"electrons_per_atom": 7.7, "centre_eV": -2.97, "lower_mark_eV": -5.0, "upper_mark_eV": -1.3}}, "states_at_the_fermi_level_per_eV_per_atom": 0.62, "mean_states_per_eV_per_atom_in_ranges_from_the_fermi_level": {"−1.5 to 0 eV": 0.58, "−0.3 to 0 eV": 0.68, "0 to 0.3 eV": 0.56, "0 to 1.5 eV": 1.0}, "shares_at_the_fermi_level_percent": {"Co 3d": 72, "Fe 3d": 13, "the rest": 15}, "states_at_the_fermi_level_per_eV_per_atom_of_its_element": {"Fe 3d": 0.25, "Co 3d": 0.67}}, "ground_state": {"method": "r²SCAN", "program": "our DFT code", "energy_above_hull_meV_per_atom": 7, "magnetic_order": "ferromagnetic"}, "notes_on_the_results": {"notes": ["Within 1.5 eV of the Fermi level the density of states, per eV and atom and averaged over about 0.1 eV, is highest (2.11) at the upper end of that range. Within 1.5 eV of the Fermi level it is lowest (0.32) at −0.90 eV."]}, "run_times": {"this_property": ["Our DFT code, r²SCAN single point with density of states (3 atoms, 13×13×13 k-mesh, 24×24×24 k-mesh for the density of states, spin-polarised): 18 s on 16 vCPUs (AMD EPYC)."]}}